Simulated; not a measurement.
{"formula": "RbTlAl2Br8", "space_group": "R-3", "property": "lattice thermal conductivity", "of": {"temperature_K": 300}, "method": {"name": "harmonic phonons by finite displacements in r²SCAN+rVV10", "program": "Our DFT code for the forces and phonopy 4.13 for the interpolation, with our own scripts for the force constants and sums", "known_error": "In our tests of r²SCAN, 11 of 136 crystals with a measured structure had an imaginary mode, and in 7 crystals whose lowest mode was at 20i to 73i cm⁻¹, VASP's lay within 9 cm⁻¹ of it."}, "notes": ["Wavevectors q are in the reciprocal axes of the conventional cell.", "The vibrations are calculated without spin–orbit coupling, which can shift them with such heavy atoms.", "The remaining notes are on the crystal's structure and ground state.", "Without spin–orbit coupling, the gap in r²SCAN+rVV10 of a halide of Tl or Pb is typically about 10% too narrow.", "With spin–orbit coupling a gap in r²SCAN+rVV10 is usually too narrow, so it needn't be nearer the real one than the gap without."], "values": {"conductivity_W_per_m_K": null}, "structure": {"cell": {"a": 7.024, "c": 28.645}, "sites": [["Rb", "3a", 0, 0, 0], ["Tl", "3b", 0, 0, 0.5], ["Al", "6c", 0, 0, 0.2581], ["Br", "6c", 0, 0, 0.3384], ["Br", "18f", -0.0038, 0.394, 0.4357]], "relaxed_in": "r²SCAN+rVV10", "starting_structure": "a calculated one from the Alexandria database"}, "ground_state": {"method": "r²SCAN+rVV10", "program": "our DFT code", "energy_above_hull_meV_per_atom": 8, "magnetic_order": "none"}, "notes_on_the_results": {"notes": ["No conductivity was calculated, since the Boltzmann equation needs every phonon to be real.", "There are imaginary modes at 2 of the 4 wavevectors that were calculated. The lowest calculated mode is 15i cm⁻¹ at q = (0, 1/2, 1). It has 52% of its kinetic energy on Br, 34% on Tl and 12% on Rb, and moves the atoms mostly perpendicular to c. So the crystal would probably distort at 0 K, unless zero-point motion prevents it. Heat can make such a structure stable, which harmonic phonons can't show."]}, "run_times": {"this_property": ["Our DFT code, r²SCAN+rVV10 single point, 15 runs (12 atoms, 32 k-points): 14 to 31 s each on 4 vCPUs (Intel Xeon), summing to 6.0 min.", "Our DFT code, r²SCAN+rVV10 single point, 45 runs (24 atoms, 16 k-points): 7 to 30 s each on 16 vCPUs, summing to 10 min.", "Our DFT code, r²SCAN DFPT permittivity and Born charges with their ground state (12 atoms, 25 k-points, further k-points of its own for the field's response): 17 s on 16 vCPUs (Intel Xeon).", "phonopy, phonon spectrum and thermal properties from given force constants (12 atoms): 5 s on 4 vCPUs (AMD EPYC).", "phonopy, phonon density of states from given force constants (12 atoms): 3 s on 4 vCPUs (AMD EPYC).", "Together these used 3.3 vCPU-hours."]}}